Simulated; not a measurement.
{"formula": "CeAsOSe2", "space_group": "P2_1/m", "property": "relaxed structure and formation energy", "method": {"name": "r²SCAN", "program": "dft", "known_error": "On layered and molecular crystals in our tests, it missed measured formation enthalpies by 0.09 eV per atom on average, and without dispersion forces made volumes 4% too large. Its competing phases and elements may have used any of our builds. Put on one zero, their energies agreed within 0.13 meV per atom in nine of ten, but about one magnetic run in fifty ended in another state."}, "notes": ["A learned potential took the relaxation's first steps, and DFT finished it. No distortion of lower symmetry was looked for, except any that an order of spins or orbitals brings, so the crystal may be unstable against one.", "The hull is built from a list of measured and predicted phases of these elements, in the same method. Most of those were relaxed by a learned potential and then loosely by DFT, which in a few left the potential's cell as it was.", "The states at the Fermi level are averaged over about 0.1 eV.", "A label such as Se1 counts that element's sites, in the structure's order.", "Our list of phases has no other structure of this formula, so none was compared.", "r²SCAN leaves the 4f electron of trivalent Ce at the Fermi level, which can make an insulator a metal. A partly filled 4f shell has several states in r²SCAN, and a calculation can end in one that is up to 0.1 eV per atom above the lowest.", "r²SCAN can give a metal moments that are too large, or that the real one lacks, and can choose the wrong order.", "The moment on Ce is the spin alone, without the orbital moment, which opposes the spin and is usually larger."], "caution": "Some of these results are doubtful; see the notes after them.", "structure": {"cell": {"a": 4.047, "b": 3.959, "c": 13.899, "beta": 91.58}, "sites": [["Ce", "2e", 0.2434, 0.25, 0.4105], ["As", "2e", 0.3168, 0.25, 0.8671], ["O", "2e", 0.7505, 0.25, 0.499], ["Se", "2e", 0.2662, 0.25, 0.6937], ["Se", "2e", 0.3033, 0.25, 0.1137]], "relaxed_in": "r²SCAN", "before_relaxation": {"source": "a calculated one, made by putting other elements into a structure from the Materials Project or the Crystallography Open Database and relaxing it with the learned potential PET-OMat", "space_group": "P4/nmm", "origin_choice": 2, "cell": {"a": 3.939, "c": 13.404}, "sites": [["Ce", "2c", 0.25, 0.25, 0.0946], ["As", "2c", 0.25, 0.25, 0.6], ["O", "2a", 0.75, 0.25, 0], ["Se", "2c", 0.25, 0.25, 0.3996], ["Se", "2c", 0.25, 0.25, 0.7984]]}}, "values": {"formation_energy_eV_per_atom": -1.755, "energy_above_hull_meV_per_atom": 15, "cohesive_energy_eV_per_atom": 4.7, "band_gap_eV": 0.0, "states_at_fermi_level_per_eV_per_atom": 0.67, "unenhanced_sommerfeld_coefficient_mJ_per_K2_per_mol_of_atoms": 1.57, "density_g_per_cm3": 5.8, "volume_Å3_per_atom": 22.26, "magnetic_order": "ferromagnetic", "kind_of_order_is_decided_in_this_method": false, "net_moment_μB_per_formula_unit": 0.82, "dimensions_of_bonding": 2, "is_polar": false, "nearest_neighbours_Å": {"Ce–O": 2.34, "As–Se": 2.41}, "neighbours": {"Ce": "4 O (2 at 2.34, 1 at 2.36 and 1 at 2.37 Å) and 4 Se at 3.18 Å [1 more Se at 3.93 Å]", "As": "3 Se (1 at 2.41 and 2 at 2.52 Å) [AsSe₃ trigonal pyramid]", "O": "4 Ce (2 at 2.34, 1 at 2.36 and 1 at 2.37 Å)", "Se1": "1 As at 2.41 Å and 4 Ce at 3.18 Å", "Se2": "2 As at 2.52 Å (104° apart)"}, "shortest_distances_of_other_pairs_Å": {"Ce–Ce": 3.76}, "lowest_mixture_of_other_formulas": [{"formula": "Ce4O4Se3", "space_group": "Pbam", "share_of_atoms": 0.55, "formation_energy_eV_per_atom": -3.111, "structure_is_by_analogy": true}, {"formula": "As2Se3", "space_group": "P2_1/c", "share_of_atoms": 0.25, "formation_energy_eV_per_atom": -0.141, "structure_is_from": "the Materials Project"}, {"formula": "As4Se4", "space_group": "P2_1/c", "share_of_atoms": 0.2, "formation_energy_eV_per_atom": -0.12, "structure_is_from": "the Materials Project"}], "energy_above_that_mixture_meV_per_atom": 15}, "notes_on_the_results": {"notes": ["The crystal's relaxation began in space group P4/nmm with 10 atoms in the primitive cell, and didn't keep that symmetry.", "Through its 4 O and 4 Se, Ce shares faces with 4 Ce, edges with 4 Ce, and corners with 4 Ce and 4 As. Through its 3 Se, As shares corners with 4 Ce and 2 As (As–Se–As 104°).", "The strongest bonds, judged by their lengths, form layers, and the shortest contact between those is As–Se at 3.43 Å.", "The formation energy is relative to fcc Ce, black As (not its usual form), O₂ molecules and trigonal Se.", "The Ce₄O₄Se₃ in the mixture lies 59 meV per atom below a measured form, which is in space group Amm2 (COD 4305044).", "The magnetic order is undecided, since the lowest states are too close to rank with confidence."]}, "run_times": {"relaxation_and_ground_state": ["The learned potential PET-MAD, first guess at the structure, which DFT may not use (10 atoms): 7 s on 4 vCPUs (AMD EPYC).", "r²SCAN single point, 12 runs (10 atoms, spin-polarised): from 40 s (50 k-points) to 3.4 min (128 k-points, light settings) on 4 vCPUs (Intel Xeon), summing to 19 min.", "r²SCAN single point, 5 runs (20 atoms, spin-polarised, light settings): from 34 s (100 k-points) to 88 s (128 k-points) on 16 vCPUs (Intel Xeon), summing to 4.5 min.", "r²SCAN relaxation, 5 runs (10 atoms, spin-polarised): from 80 s (196 k-points, 4 steps) to 4.9 min (462 k-points, 8 steps) on 16 vCPUs (Intel Xeon), summing to 17 min.", "r²SCAN single point, 3 runs (10 atoms, light settings): from 14 s (196 k-points) to 54 s (128 k-points, spin-polarised) on 4 vCPUs (Intel Xeon), summing to 99 s.", "r²SCAN single point, 6 runs (spin-polarised): from 11 s (20 atoms, 98 k-points, light settings) to 55 s (20 atoms, 128 k-points, light settings) on 16 vCPUs (Intel Xeon), summing to 3.4 min.", "r²SCAN relaxation, 6 runs (20 atoms, spin-polarised): from 60 s (200 k-points, 5 steps) to 5.6 min (120 k-points, 16 steps) on 16 vCPUs (Intel Xeon), summing to 21 min.", "r²SCAN single point with band energies (10 atoms, 384 k-points, bands at 299 k-points, spin-polarised): 74 s on 16 vCPUs (Intel Xeon).", "Together these used 14 vCPU-hours."]}}